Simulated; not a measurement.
{"formula": "MgCdTe2", "space_group": "Cm", "property": "point defect", "of": {"defect": "Li on Cd's site", "site": ["Cd", "2a", 0.5011, 0, 0.5003]}, "method": {"name": "HSE06 supercell at one k-point, with the atoms held where r²SCAN+rVV10 left them after a search in PBEsol, and corrected for its size", "program": "VASP 6.6.1, with our DFT code for the band gap and the permittivities, and pydefect 0.10.1 for the correction", "known_error": "Only two deep acceptors' levels were checked, which were 0.06 and 0.13 eV deeper than measured; it binds localised holes less deeply than our study in r²SCAN, by up to 2 eV in the widest gaps."}, "notes": ["Charges from +1 to −1 were calculated, in a supercell of 48 atoms whose images lie 12.1 Å apart. There, at one mean-value k-point, away from Γ, VASP relaxed eleven defect structures with PBEsol, and then, with r²SCAN+rVV10, the best at each charge that the defect held. A relaxation stops, often at its first step in the second functional, once it is predicted to gain under 4 meV more in the first or 8 meV in the second, and that gain is counted. One that runs out of steps may have up to 50 meV left. The size correction (after Kumagai and Oba) uses a static permittivity of 8.6 to 8.7 by axis. Of two sites it is on the one that is lowest at a charge of −1, by 0.00 eV in PBEsol. Its other charges were started only there, and on another site its levels may differ.", "This Li has no valence electron left to give once the defect's charge is −1, so at +1 the further holes are on the host's atoms. Only the nearest neighbours are listed, so longer bonds may be left out.", "The remaining notes are on the crystal's structure and ground state.", "The gap in r²SCAN+rVV10 is typically 20 to 30% too narrow, by our tests.", "With spin–orbit coupling a gap in r²SCAN+rVV10 is usually too narrow, so it needn't be nearer the real one than the gap without."], "caution": "Some of these results are doubtful; see the notes after them.", "structure": {"cell": {"a": 15.197, "b": 4.586, "c": 7.92, "beta": 100.07}, "sites": [["Mg", "2a", 0, 0, 0], ["Mg", "2a", 0.2507, 0, 0.7508], ["Cd", "2a", 0.5011, 0, 0.5003], ["Cd", "2a", 0.7504, 0, 0.2471], ["Te", "2a", 0.065, 0, 0.6922], ["Te", "2a", 0.3123, 0, 0.4398], ["Te", "2a", 0.5613, 0, 0.1826], ["Te", "2a", 0.814, 0, 0.9322]], "relaxed_in": "r²SCAN+rVV10", "starting_structure": "a calculated one from the Alexandria database"}, "values": {"host_band_gap_eV": 2.39, "stable_charges": [1, -1], "further_charges_may_be_stable": true, "transition_levels": [{"charges": "+1/-1", "above_valence_band_eV": 0.17, "below_conduction_band_eV": 2.22}]}, "ground_state": {"method": "r²SCAN+rVV10", "program": "our DFT code", "energy_above_hull_meV_per_atom": 2, "magnetic_order": "none"}, "notes_on_the_results": {"notes": ["VASP then ran HSE06 on three of the defect's structures and on the perfect cell, with the atoms held. Those are the states that were stable in r²SCAN or might become so, and the hybrid hasn't tested any other charge. The valence-band top is the perfect cell's highest level, moved by r²SCAN's step from its k-point to the true top, and the gap of 2.4 eV is HSE06's by our DFT code. These values leave out spin–orbit coupling, which narrows the ground state's gap by 0.25 eV.", "As the Fermi level rises through the gap, the defect's charge goes from +1 to −1. (+1/−1) lies 0.17 eV above the valence-band top and 2.22 eV below the conduction-band bottom. It takes more than one electron at once, but there the charge 0 lies 0.07 eV higher by a hydrogen-like estimate, so near that a negative U isn't shown.", "Counting from the valence-band top, the study from r²SCAN+rVV10's energies, in the same gap, has (0/−1) at 0.25 eV. That study's energy at a charge of 0 isn't plain r²SCAN's, whose self-interaction tends to spread a carrier. The trapped hole's energy is taken from its orbital, as calculated in the same structure without that carrier.", "At a charge of −1, it has 4 Te at 2.74 Å, where Cd had 4 Te at 2.83 Å. At a charge of +1, it has 4 Te at 2.61 to 2.81 Å, where Cd had 4 Te at 2.83 Å, and lies 0.6 Å off the site, and 2 Te atoms have moved 0.9 Å off their sites, and two Te have formed a bond of 2.83 Å.", "No starting structure put a second hole into the first one's distortion, so a state with two may lie lower than any here, which would deepen its level or add one.", "A charge of 0 came out stable in r²SCAN, and here its energy is only an estimate, so the level that skips it may be false."]}, "run_times": {"this_property": ["Our DFT code, r²SCAN single point, 2 runs (8 atoms): 9 s (36 k-points) and 25 s (128 k-points) on 4 vCPUs.", "Our DFT code, r²SCAN single point with band energies (8 atoms, 36 k-points, bands at 100 k-points): 13 s on 16 vCPUs (AMD EPYC).", "Our DFT code, r²SCAN single point with band energies, 4 runs (8 atoms): from 8 s (36 k-points, bands at 10 k-points) to 24 s (80 k-points, bands at 4 k-points) on 4 vCPUs (AMD EPYC), summing to 51 s.", "Our DFT code, HSE06 single point with band energies (8 atoms, 36 k-points, bands at 1 k-point): 64 s on 16 vCPUs (AMD EPYC).", "Our DFT code, r²SCAN DFPT Γ-point phonons, permittivity and Born charges with their ground state (8 atoms, 72 k-points, further k-points of its own for the field's response): 1.8 min on 16 vCPUs (AMD EPYC).", "pydefect, finite-size charge corrections, 18 runs: 2 to 3 s each on 4 vCPUs (AMD EPYC), summing to 40 s.", "Its runs, timed or not, include those on the perfect crystal, and the semilocal search for the defect's structures."]}}